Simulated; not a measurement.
{"formula": "AgAu4Zn8", "space_group": "Pmm2", "property": "Bader charges", "method": {"name": "r²SCAN, with Bader's analysis of the density", "program": "our DFT code", "known_error": "In our tests on over 100 crystals, our DFT code's and VASP's mean charges of an element differed by 0.01 e in the median, and by about 0.3 e at most, in perchlorates, where our DFT code's match a calculation with all the electrons."}, "notes": ["Sites are numbered by element in the order of the structure's list, and are given only where an element's atoms differ by 0.05 e or more.", "A Bader charge is not an oxidation state: in a salt it's usually smaller, and in an alloy it also counts how the atoms share the space.", "Our own script averages the atoms' charges, and gives any maximum of the density on a bond between two like atoms of a non-metal or metalloid to those atoms.", "Electrons between the atoms, as in an electride, count as an atom's unless the density has a maximum there.", "The values leave out spin–orbit coupling."], "values": {"mean_charges_e": {"Ag": -0.07, "Au": -0.7, "Zn": 0.36}, "charges_of_unlike_sites_e": {"Au1": -0.72, "Au2": -0.76, "Au3": -0.78, "Au4": -0.51, "Zn1": 0.29, "Zn2": 0.46, "Zn3": 0.14, "Zn4": 0.47, "Zn5": 0.22, "Zn6": 0.48, "Zn7": 0.49, "Zn8": 0.29}, "mean_basin_volumes_Å3": {"Ag": 18.1, "Au": 20.7, "Zn": 13.1}}, "structure": {"cell": {"a": 2.906, "b": 4.282, "c": 16.521}, "sites": [["Ag", "1a", 0, 0, 0], ["Au", "1a", 0, 0, 0.2697], ["Au", "1b", 0, 0.5, 0.4585], ["Au", "1c", 0.5, 0, 0.7028], ["Au", "1d", 0.5, 0.5, 0.9018], ["Zn", "1a", 0, 0, 0.562], ["Zn", "1a", 0, 0, 0.8446], ["Zn", "1b", 0, 0.5, 0.1067], ["Zn", "1b", 0, 0.5, 0.7502], ["Zn", "1c", 0.5, 0, 0.136], ["Zn", "1c", 0.5, 0, 0.4139], ["Zn", "1d", 0.5, 0.5, 0.3088], ["Zn", "1d", 0.5, 0.5, 0.5997]], "relaxed_in": "r²SCAN", "starting_structure": "a calculated one from the Alexandria database"}, "ground_state": {"method": "r²SCAN", "program": "our DFT code", "energy_above_hull_meV_per_atom": 63, "magnetic_order": "none"}, "run_times": {"this_property": ["Our DFT code, r²SCAN single point with Bader charges (13 atoms, 432 k-points): 44 s on 16 vCPUs (Intel Xeon)."]}}